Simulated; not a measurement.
{"formula": "Hf2Ni5Cu2", "space_group": "C2/m", "property": "relaxed structure and formation energy", "method": {"name": "r²SCAN", "program": "dft", "known_error": "On alloys and other crystals with few anions or none in our tests, it missed measured formation enthalpies by 0.05 eV per atom and volumes by 1.5% on average. Its competing phases and elements may have used any of our builds. Put on one zero, their energies agreed within 0.13 meV per atom in nine of ten, but about one magnetic run in fifty ended in another state."}, "notes": ["A learned potential took the relaxation's first steps, and DFT finished it. No distortion of lower symmetry was looked for, except any that an order of spins or orbitals brings, so the crystal may be unstable against one.", "The values with spin–orbit coupling rest on a further run, with no atom moved. All the others leave it out.", "The hull is built from a list of measured and predicted phases of these elements, in the same method. Most of those were relaxed by a learned potential and then loosely by DFT, which in a few left the potential's cell as it was.", "In our tests the cohesive energies of 22 transition metals missed by 0.4 eV per atom on average, and a compound carries its elements' errors in proportion.", "The states at the Fermi level are averaged over about 0.1 eV.", "A label such as Ni1 counts that element's sites, in the structure's order.", "The formation energy is relative to hcp Hf, ferromagnetic fcc Ni and fcc Cu.", "Our list of phases has no other structure of this formula, so none was compared."], "values": {"formation_energy_eV_per_atom": -0.361, "energy_above_hull_meV_per_atom": 40, "cohesive_energy_eV_per_atom": 5.23, "band_gap_eV": 0.0, "states_at_fermi_level_per_eV_per_atom": 0.55, "unenhanced_sommerfeld_coefficient_mJ_per_K2_per_mol_of_atoms": 1.29, "density_g_per_cm3": 11.27, "volume_Å3_per_atom": 12.73, "magnetic_order": "none", "formation_energy_with_spin_orbit_eV_per_atom": -0.364, "band_gap_with_spin_orbit_eV": 0.0, "states_at_fermi_level_with_spin_orbit_per_eV_per_atom": 0.55, "dimensions_of_bonding": 3, "is_polar": false, "nearest_neighbours_Å": {"Cu–Cu": 2.3, "Ni–Cu": 2.36, "Ni–Ni": 2.38, "Hf–Ni": 2.64}, "neighbours": {"Hf": "10 Ni at 2.64 to 2.88 Å, 4 Cu (2 at 2.90 and 2 at 2.92 Å) and 2 Hf at 3.26 and 3.40 Å", "Ni1": "4 Cu at 2.36 Å, 4 Ni at 2.49 Å and 4 Hf (2 at 2.84 and 2 at 2.88 Å) [icosahedron]", "Ni2": "6 Ni at 2.38 to 2.72 Å, 2 Cu at 2.50 Å and 4 Hf at 2.64 to 2.81 Å", "Cu": "2 Cu at 2.30 Å, 6 Ni (2 at 2.36 and 4 at 2.50 Å) and 4 Hf (2 at 2.90 and 2 at 2.92 Å) [icosahedron]"}, "lowest_mixture_of_other_formulas": [{"formula": "HfNi3", "space_group": "P6_3/mmc", "share_of_atoms": 0.741, "formation_energy_eV_per_atom": -0.501}, {"formula": "HfCu5", "space_group": "F-43m", "share_of_atoms": 0.222, "formation_energy_eV_per_atom": -0.133, "structure_is_by_analogy": true}, {"formula": "Cu", "share_of_atoms": 0.037}], "energy_above_that_mixture_meV_per_atom": 40}, "structure": {"cell": {"a": 4.599, "b": 8.256, "c": 6.317, "beta": 107.22}, "sites": [["Hf", "4i", 0.38, 0, 0.7187], ["Ni", "2a", 0, 0, 0], ["Ni", "8j", 0.1408, 0.1625, 0.347], ["Cu", "4e", 0.25, 0.25, 0]], "relaxed_in": "r²SCAN", "before_relaxation": {"source": "a calculated one, made by putting other elements into a structure from the Materials Project or the Crystallography Open Database and relaxing it with the learned potential PET-OMat", "space_group": "C2/m", "cell": {"a": 4.64, "b": 8.253, "c": 6.353, "beta": 106.33}, "sites": [["Hf", "4i", 0.3814, 0, 0.7183], ["Ni", "2a", 0, 0, 0], ["Ni", "8j", 0.1361, 0.1623, 0.3474], ["Cu", "4e", 0.25, 0.25, 0]]}}, "notes_on_the_results": {"notes": ["No lower state came from starting with parallel spins."]}, "run_times": {"relaxation_and_ground_state": ["The learned potential PET-OMat, first guess at the structure, which DFT may not use (9 atoms): 7 s on 4 vCPUs (Intel Xeon).", "r²SCAN single point, 2 runs (9 atoms): 14 s (320 k-points, light settings) and 15 s (81 k-points, spin-polarised) on 4 vCPUs (Intel Xeon).", "r²SCAN single point, 3 runs (9 atoms): from 11 s to 13 s (both of those: 320 k-points, spin-polarised, light settings) on 16 vCPUs (AMD EPYC), summing to 36 s.", "r²SCAN relaxation (9 atoms, 324 k-points, 6 steps): 15 s on 16 vCPUs (AMD EPYC).", "r²SCAN single point with band energies (9 atoms, 486 k-points, bands at 509 k-points): 24 s on 16 vCPUs (AMD EPYC).", "r²SCAN single point with density of states (9 atoms, 180 k-points, 1,440-point k-mesh for the density of states): 16 s on 16 vCPUs (AMD EPYC).", "r²SCAN+SOC single point with density of states (9 atoms, 180 k-points, 1,440-point k-mesh for the density of states): 70 s on 16 vCPUs (AMD EPYC).", "Together these used 45 vCPU-minutes."]}}